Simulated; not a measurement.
{"formula": "Mn2FeNi", "space_group": "I-4m2", "property": "orbital make-up of the electronic states", "method": {"name": "r²SCAN, with Löwdin's projections of the states", "program": "our DFT code", "known_error": "In our tests on 61 crystals, our DFT code and VASP agreed within 0.05 eV on a centre and 1 point on a share nine times in ten, but another choice of orbitals often changes a share by 10 to 60% of itself, and typically moves a centre by 0.1 eV, or by 0.3 for an early metal's d and 0.7 for a metal's p."}, "notes": ["Our DFT code projects the states on free atoms' orbitals, made orthogonal by Löwdin's method, and our own script averages over energy, so counts and shares are approximate.", "A shell's centre is the mean energy of the middle 80% of its filled states, over all its element's atoms, and its marks are the means around their 10% and 90% points. Its count includes its share of the bonds, so a formally empty shell has one too.", "Energies are from the Fermi level, and states are counted down to −12 eV. A shell may have gaps between its marks, so its centre is a mean and needn't be a level. Weight in a distant band can pull a mark far out, and the centre too.", "Densities of states are of both spins, and are converged to about 5%, except beside narrow peaks and in dips. Those at the Fermi level are averaged over about 0.1 eV, so beside a steep edge they take in its tail.", "The rest of the states lies in shells that aren't named, such as most elements' outer s, or in no orbital, as between the atoms. Most metals' empty p shells aren't projected on, so their neighbours' counts and shares take in part of that weight.", "The remaining notes are on the crystal's structure and ground state.", "r²SCAN puts the magnetic metals Cr, Fe and Co too low in energy beside many of their compounds, so one that has been made can seem unstable, most of all where that element is among its competing phases.", "r²SCAN can give a metal moments that are too large, or that the real one lacks, and can choose the wrong order.", "r²SCAN's large moments on Mn made several metals' volumes over 5% too large in our tests."], "structure": {"cell": {"a": 3.615, "c": 7.462}, "sites": [["Mn", "2a", 0, 0, 0], ["Mn", "2c", 0, 0.5, 0.25], ["Fe", "2b", 0, 0, 0.5], ["Ni", "2d", 0, 0.5, 0.75]], "relaxed_in": "r²SCAN", "starting_structure": "a calculated one from the Alexandria database"}, "values": {"filled_shells": {"Mn 3d": {"electrons_per_atom": 5.7, "centre_eV": -3.05, "lower_mark_eV": -4.6, "upper_mark_eV": -1.0}, "Fe 3d": {"electrons_per_atom": 6.7, "centre_eV": -2.76, "lower_mark_eV": -4.6, "upper_mark_eV": -0.7}, "Ni 3d": {"electrons_per_atom": 8.8, "centre_eV": -2.28, "lower_mark_eV": -4.1, "upper_mark_eV": -1.1}}, "states_at_the_fermi_level_per_eV_per_atom": 0.57, "mean_states_per_eV_per_atom_in_ranges_from_the_fermi_level": {"−1.5 to 0 eV": 1.03, "−0.3 to 0 eV": 0.54, "0 to 0.3 eV": 0.57, "0 to 1.5 eV": 0.89}, "shares_at_the_fermi_level_percent": {"Mn 3d": 36, "Fe 3d": 25, "Ni 3d": 20, "the rest": 18}, "states_at_the_fermi_level_per_eV_per_atom_of_its_element": {"Mn 3d": 0.42, "Fe 3d": 0.58, "Ni 3d": 0.46}}, "ground_state": {"method": "r²SCAN", "program": "our DFT code", "energy_above_hull_meV_per_atom": 88, "magnetic_order": "ferrimagnetic"}, "notes_on_the_results": {"notes": ["Within 1.5 eV of the Fermi level the density of states, per eV and atom and averaged over about 0.1 eV, is highest (1.53) at −1.00 eV. Within 1.5 eV of the Fermi level it is lowest (0.51) at −0.25 eV."]}, "run_times": {"this_property": ["Our DFT code, r²SCAN single point with density of states (4 atoms, 11×11×11 k-mesh, 20×20×20 k-mesh for the density of states, spin-polarised): 36 s on 16 vCPUs (AMD EPYC)."]}}